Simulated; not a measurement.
{"formula": "BiGa2OF7", "space_group": "Imm2", "property": "Bader charges", "method": {"name": "r²SCAN, with Bader's analysis of the density", "program": "our DFT code", "known_error": "In our tests on over 100 crystals, our DFT code's and VASP's mean charges of an element differed by 0.01 e in the median, and by about 0.3 e at most, in perchlorates, where our DFT code's match a calculation with all the electrons."}, "notes": ["A Bader charge is not an oxidation state: in a salt it's usually smaller, and in an alloy it also counts how the atoms share the space.", "Our own script averages the atoms' charges, and gives any maximum of the density on a bond between two like atoms of a non-metal or metalloid to those atoms.", "The values leave out spin–orbit coupling.", "The remaining notes are on the crystal's structure and ground state.", "With spin–orbit coupling a gap in r²SCAN is usually too narrow, so it needn't be nearer the real one than the gap without."], "values": {"mean_charges_e": {"Bi": 2.26, "Ga": 2.16, "O": -1.27, "F": -0.76}, "mean_basin_volumes_Å3": {"Bi": 18.5, "Ga": 6.7, "O": 14.9, "F": 15.4}}, "structure": {"cell": {"a": 5.9, "b": 7.218, "c": 7.317}, "sites": [["Bi", "2a", 0, 0, 0], ["Ga", "4c", 0.2466, 0, 0.4572], ["O", "2a", 0, 0, 0.2912], ["F", "2a", 0, 0, 0.6398], ["F", "2b", 0, 0.5, 0.1263], ["F", "2b", 0, 0.5, 0.7893], ["F", "8e", 0.2498, 0.2396, 0.9799]], "relaxed_in": "r²SCAN", "starting_structure": "a calculated one, made by putting other elements into a structure from the Materials Project or the Crystallography Open Database and relaxing it with the learned potential PET-OMat"}, "ground_state": {"method": "r²SCAN", "program": "our DFT code", "energy_above_hull_meV_per_atom": 66, "magnetic_order": "none"}, "notes_on_the_results": {"notes": ["The remaining notes are on the crystal's structure and ground state.", "Without spin–orbit coupling, a wide gap in r²SCAN of an oxide of Bi is typically within about 10% of the measured edge of absorption."]}, "run_times": {"this_property": ["Our DFT code, r²SCAN single point with Bader charges (11 atoms, 256 k-points): 19 s on 4 vCPUs (AMD EPYC)."]}}